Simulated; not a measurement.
{"formula": "FeB", "space_group": "Cmcm", "property": "phonon-limited electrical resistivity", "method": {"name": "An attempt at harmonic phonons and their coupling to each spin's electrons by linear response in PBEsol, without spin–orbit coupling, and then at the Boltzmann equation with the spins held as they came out, whose result our own script scales to the converged plasma energies", "program": "dft"}, "notes": ["Magnons and disorder of the spins are left out. They add to the resistivity and mix the two spins' currents, the more so the nearer the ordering temperature is, which isn't calculated here.", "These numbers are for spins that are held in order, which can itself make directions differ. If the real crystal orders only below 300 K, or not at all, then at 300 K its current isn't polarised, and any disordered moments may scatter more than the phonons do.", "It's in PBEsol since the DFT code's linear response in r²SCAN doesn't take magnets.", "The remaining notes are on the crystal's structure and ground state.", "r²SCAN can give a metal moments that are too large, or that the real one lacks, and can choose the wrong order."], "caution": "Some of these results are doubtful; see the notes after them.", "structure": {"cell": {"a": 2.905, "b": 7.593, "c": 2.922}, "sites": [["Fe", "4c", 0, 0.1457, 0.25], ["B", "4c", 0, 0.4336, 0.25]], "relaxed_in": "r²SCAN", "starting_structure": "a calculated one from the Materials Project"}, "values": {"resistivity_300K_microohm_cm": null}, "ground_state": {"method": "r²SCAN", "program": "dft", "energy_above_hull_meV_per_atom": 0, "magnetic_order": "ferromagnetic"}, "notes_on_the_results": {"notes": ["No value is given. PBEsol loses or turns 43% of its moments, so the response would be of another state than the ground state's. Either state may be the real one.", "The run's numbers follow all the same. They may be far off.", "The DFT code relaxed the crystal again in PBEsol, starting from the ground state's magnetic order, where its volume is 4.1% smaller and its cell's proportions change by 4%. The moments within its atoms' spheres are 42% smaller than the ground state's, and its net moment is 1.12 μB per formula unit, against the ground state's 1.92. Linear response gave its harmonic phonons and their coupling to each spin's electrons, on a mesh that stands for a supercell 11 Å wide.", "With the spins held as they came out, the Boltzmann equation gives a perfect crystal 34.7 μΩ cm from phonons at 300 K, as the inverse of its mean conductivity. It is 34.3 along a, 49.2 along b and 27.0 along c. The mean free path, weighted by the current, is 3.39 nm.", "Carriers, in PBEsol: those of the majority spin have a plasma energy of 2.89 eV and 0.20 states per eV per atom, with λ = 0.59 and λ_tr = 0.55. Those of the minority have a plasma energy of 3.54 eV and 0.60 states per eV per atom, with λ = 1.04 and λ_tr = 1.13. λ_tr counts each collision by how much it turns the current.", "By Ziman's formula, each spin's conductivity goes as its plasma energy squared over λ_tr. If only phonons scatter, and no collision flips a spin, the current's spin polarisation is then +17% in the mean over directions, and runs from −10% to +28% with the direction.", "By Drude's formula, the resistivity is scaled from the plasma energies on the Fermi surface's mesh to the converged ones. On half as many points along each axis of that mesh, it differs by up to 2%. For any spin that carries much of the current, the full mesh's density of states is within 3% of the converged one. The phonons' own mesh wasn't refined. The phonons were calculated directly at only some of the wavevectors that would double the primitive cell, so an instability there could be missed. They are only interpolated at q = (0, 0, 0.5), q = (0, 1, 0.5) and q = (0.5, 0.5, 0) in the reciprocal axes of the cell that is given."], "on_the_method": {"known_error": "It leaves out magnons and disorder of the spins, and in our tests it gave 0.24 to 0.79 times the measured resistivities of seven magnets that are ordered at 300 K, and Fe's current a polarisation of 21%, against 77% measured in a film (arXiv:2412.20531). Those runs had passed the checks that this one failed."}}, "run_times": {"this_property": ["PBEsol single point (4 atoms, 270 k-points, spin-polarised): 4 s on 4 vCPUs (AMD EPYC).", "PBEsol relaxation (4 atoms, 1,200 k-points, spin-polarised, 8 steps): 8 s on 4 vCPUs (AMD EPYC).", "PBEsol relaxation (4 atoms, 6,600 k-points, spin-polarised, 7 steps): 16 s on 16 vCPUs (AMD EPYC).", "PBEsol DFPT electron–phonon coupling with its ground state and Boltzmann resistivity (4 atoms, 972 k-points, 36-point q-mesh, 18,432-point fine k- and q-mesh, spin-polarised): 7.5 min on 60 vCPUs (Intel Xeon).", "Together these used 7.6 vCPU-hours."]}}